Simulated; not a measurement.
{"formula": "Tl2InMoF6", "space_group": "Pmmn", "property": "effective masses", "method": {"name": "r²SCAN+U without spin–orbit coupling or phonons, as the bare bands' conductivity masses, averaged over each edge's carriers at 300 K", "program": "The DFT code and BoltzTraP2 26.3.1", "known_error": "We have no test on magnets, whose masses depend strongly on the functional and the U."}, "notes": ["The layers lie in the ab plane.", "A carrier's mass is the harmonic mean over directions.", "The distance to the next band is the least at one k-point, among the states within 0.1 eV of the edge.", "A density-of-states mass is that of one band with both spins which would hold as many carriers.", "Spin–orbit coupling on its heavy atoms can change the masses markedly.", "The moments are held in their order, which a real crystal may have lost at 300 K. Another order, even of nearly the same energy, can halve or double a heavy mass.", "These masses can depend strongly on the U, and with the same U two codes differed by a quarter in one of our tests. Real carriers in such a crystal may hop as small polarons, which are left out.", "Coordinates of k are in the reciprocal axes of the conventional cell.", "The remaining notes are on the crystal's structure and ground state.", "The gap in r²SCAN+U may be too narrow, but a U on Mo or W can also open a gap in a crystal that is really a metal.", "r²SCAN+U can choose the wrong magnetic order, or give one to a crystal that really has none."], "caution": "Some of these results are doubtful; see the notes after them.", "structure": {"origin_choice": 2, "cell": {"a": 6.167, "b": 8.869, "c": 7.486}, "sites": [["Tl", "4e", 0.25, 0.0262, 0.2265], ["In", "2a", 0.25, 0.25, 0.7372], ["Mo", "2b", 0.25, 0.75, 0.8448], ["F", "4e", 0.25, 0.5168, 0.8549], ["F", "4f", 0.4954, 0.25, 0.9714], ["F", "4f", 0.5023, 0.25, 0.3362]], "relaxed_in": "r²SCAN+U (U = 2.7 eV on Mo)", "starting_structure": "a calculated one from the Alexandria database"}, "values": {"electron_mass_mₑ": 0.75, "electron_masses_by_direction_mₑ": {"along a": 0.56, "along b": 0.67, "along c": 1.4}, "electron_mass_within_layers_mₑ": 0.61, "electron_density_of_states_mass_mₑ": 1.2, "effective_density_of_conduction_states_at_300_K_per_cm3": 3.4e+19, "conduction_bottom_at": "near k = (0.3, 0, 0.22)", "distance_to_the_next_conduction_band_of_its_spin_eV": 0.0, "distance_to_the_conduction_bottom_of_the_other_spin_eV": 0.08, "hole_mass_mₑ": 2.4, "hole_masses_by_direction_mₑ": {"along a": 2.1, "along c": 2.1, "along b": 3.2}, "hole_mass_within_layers_mₑ": 2.5, "hole_density_of_states_mass_mₑ": 2.3, "effective_density_of_valence_states_at_300_K_per_cm3": 8.7e+19, "valence_top_at": "near k = (0, 0.17, 0)", "distance_to_the_next_valence_band_of_its_spin_eV": 0.0, "distance_to_the_valence_top_of_the_other_spin_eV": 0.3}, "ground_state": {"method": "r²SCAN+U", "program": "dft", "energy_above_hull_meV_per_atom": 51, "magnetic_order": "ferromagnetic", "kind_of_order_is_decided_in_this_method": false}, "notes_on_the_results": {"notes": ["HSE06 puts the valence top at Γ, so the holes' masses may differ from these.", "The remaining notes are on the crystal's structure and ground state.", "The lowest calculated mixture of competing phases rests on the fitted energy of Mo, with which that metal's compounds are usually off by 0.1 eV for each of its atoms, and seldom by over 0.3. Alloys and other metal-rich compounds of Mo are left out in r²SCAN+U, and one of them might lower the mixture.", "The magnetic order is undecided, since the lowest states are too close to rank with confidence.", "The gap depends on the order: in r²SCAN+U and on the same k-points, another state, with opposed spins and no net moment, has a gap that is 0.12 eV wider."]}, "run_times": {"this_property": ["r²SCAN+U single point with band energies, 7 runs (20 atoms, 96 k-points, spin-polarised): from 14 s (bands at 2 k-points) to 2.9 min (bands at 320 k-points) on 16 vCPUs (Intel Xeon), summing to 8.1 min.", "BoltzTraP2, band interpolation and Boltzmann transport (20 atoms, 12 bands, 587 irreducible k-points): 18 s on 4 vCPUs (AMD EPYC).", "Together these used 2.2 vCPU-hours."]}}